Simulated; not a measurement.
{"formula": "Bi2ScInO6", "space_group": "R3", "property": "elastic stiffness", "method": {"name": "r²SCAN, from the stresses under strains of about 1% with the atoms relaxed, at 0 K", "program": "dft", "known_error": "In our tests of r²SCAN on semiconductors and insulators without moments, the bulk modulus was typically 6% from the measured one (167 crystals), and the shear modulus 4%, mostly too high (57)."}, "notes": ["The constants are the independent ones, in Voigt's notation, with x along a and y in the plane of a and b.", "The first three moduli are a polycrystal's, as Hill's means of Reuss's and Voigt's bounds, and they give the sound speeds and the Debye temperature. The hydrostatic bulk modulus is a single crystal's, in the limit of zero pressure. The minimum conductivity is Cahill's estimate of what vibrations alone would carry in the same solid fully disordered, at high temperature, and isn't the crystal's.", "An elastically stable crystal can still have unstable vibrations.", "The values leave out spin–orbit coupling.", "The remaining notes are on the crystal's structure and ground state.", "With spin–orbit coupling a gap in r²SCAN is usually too narrow, so it needn't be nearer the real one than the gap without."], "values": {"bulk_modulus_GPa": 86.7, "shear_modulus_GPa": 36.6, "young_modulus_GPa": 96.2, "poisson_ratio": 0.32, "elastically_stable": true, "elastic_constants_GPa": {"C11": 176, "C12": 98.3, "C13": 37.4, "C33": 120, "C44": 35.6, "C14": 18.1, "C15": 3.3}, "density_g_per_cm3": 7.91, "hydrostatic_bulk_modulus_GPa": 82.5, "bulk_modulus_bounds_GPa": [82.5, 90.9], "shear_modulus_bounds_GPa": [31.2, 41.9], "universal_anisotropy_index": 1.8, "bulk_over_shear_modulus": 2.37, "young_moduli_along_x_y_z_GPa": [95.3, 95.3, 110], "linear_compressibilities_along_x_y_z_per_TPa": [2.74, 2.74, 6.64], "longitudinal_sound_speed_km_per_s": 4.14, "transverse_sound_speed_km_per_s": 2.15, "mean_sound_speed_km_per_s": 2.41, "debye_temperature_K": 296, "minimum_lattice_thermal_conductivity_W_per_m_K": 0.8}, "structure": {"cell": {"a": 5.806, "c": 14.532}, "sites": [["Bi", "3a", 0, 0, 0], ["Bi", "3a", 0, 0, 0.4999], ["Sc", "3a", 0, 0, 0.2148], ["In", "3a", 0, 0, 0.7156], ["O", "9b", 0.0962, 0.3575, 0.2755], ["O", "9b", 0.0968, 0.7286, 0.777]], "relaxed_in": "r²SCAN", "starting_structure": "a calculated one from the Alexandria database"}, "ground_state": {"method": "r²SCAN", "program": "dft", "energy_above_hull_meV_per_atom": 31, "magnetic_order": "none"}, "notes_on_the_results": {"notes": ["The remaining notes are on the crystal's structure and ground state.", "Without spin–orbit coupling, a wide gap in r²SCAN of an oxide of Bi is typically within about 10% of the measured edge of absorption."]}, "run_times": {"this_property": ["r²SCAN relaxation in a fixed cell for the elastic constants, 4 runs (10 atoms, 5×5×5 k-mesh): from 17 s (5 steps) to 27 s (6 steps) on 16 vCPUs (AMD EPYC), summing to 91 s.", "r²SCAN relaxation in a fixed cell for the elastic constants (10 atoms, 5×5×5 k-mesh, 3 steps): 15 s on 4 vCPUs (AMD EPYC).", "Together these used 25 vCPU-minutes."]}}